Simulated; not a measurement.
{"formula": "K3Ag2MnCl9", "space_group": "P-3m1", "property": "Bader charges", "method": {"name": "r²SCAN+U+rVV10 (U = 1.7 eV on Mn), with Bader's analysis of the density", "program": "our DFT code", "known_error": "In our tests on over 100 crystals, our DFT code's and VASP's mean charges of an element differed by 0.01 e in the median, and by about 0.3 e at most, in perchlorates, where our DFT code's match a calculation with all the electrons."}, "notes": ["Sites are numbered by element in the order of the structure's list, and are given only where an element's atoms differ by 0.05 e or more.", "A Bader charge is not an oxidation state: in a salt it's usually smaller, and in an alloy it also counts how the atoms share the space.", "Our own script averages the atoms' charges, and gives any maximum of the density on a bond between two like atoms of a non-metal or metalloid to those atoms.", "Electrons between the atoms, as in an electride, count as an atom's unless the density has a maximum there.", "The remaining notes are on the crystal's structure and ground state.", "r²SCAN+U+rVV10 can choose the wrong magnetic order, or give one to a crystal that really has none."], "caution": "The crystal's structure or ground state is in some doubt; see the notes after the results.", "values": {"mean_charges_e": {"K": 0.9, "Ag": 0.81, "Mn": 1.52, "Cl": -0.65}, "charges_of_unlike_sites_e": {"Cl1": -0.59, "Cl2": -0.68}, "mean_basin_volumes_Å3": {"K": 22.9, "Ag": 15.6, "Mn": 9.9, "Cl": 29.7}}, "structure": {"cell": {"a": 7.074, "c": 8.7}, "sites": [["K", "1a", 0, 0, 0], ["K", "2d", "1/3", "2/3", 0.3258], ["Ag", "2d", "1/3", "2/3", 0.8312], ["Mn", "1b", 0, 0, 0.5], ["Cl", "3e", 0.5, 0, 0], ["Cl", "6i", 0.1622, 0.8378, 0.6605]], "relaxed_in": "r²SCAN+U+rVV10 (U = 1.7 eV on Mn)", "starting_structure": "a calculated one from the Alexandria database"}, "ground_state": {"method": "r²SCAN+U+rVV10", "program": "our DFT code", "energy_above_hull_meV_per_atom": 20, "magnetic_order": "antiferromagnetic"}, "notes_on_the_results": {"notes": ["The remaining notes are on the crystal's structure and ground state.", "The ground state's Fermi level lies about 0.6 eV below a gap of about 2.9 eV, with 4 holes between them for every 30 atoms.", "The crystal comes out as a metal with its U, which suits insulators: a U favours moments, and an order of charges or orbitals that would open a gap can be missed."]}, "run_times": {"this_property": ["Our DFT code, r²SCAN+U+rVV10 single point with Bader charges (30 atoms, 144 k-points, spin-polarised): 80 s on 16 vCPUs (Intel Xeon)."]}}